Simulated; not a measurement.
{"formula": "Y6SeO12", "space_group": "R-3", "property": "large polarons", "method": {"name": "r²SCAN, by Fröhlich's model and Feynman's solution of it, from the band masses, the Born charges and the vibrations at Γ", "program": "dft", "known_error": "In our tests on six simple semiconductors and halides, the electrons' coupling lay within 20% of the value that follows from measurements in five (listed by Devreese, arXiv:cond-mat/0004497) and was half of it in CuCl (whose measured phonon we took from memory), and holes, edges of d or f bands and compounds of Pb, Bi or Po weren't tested."}, "notes": ["Spin–orbit coupling is left out. Where an edge is made of the levels of Se, other than s levels, it can change that carrier's mass severalfold, and the other values change with the mass.", "Masses are in electron masses, at the polar phonons' energy from each band edge, and α is the Fröhlich coupling. The model leaves out short-range forces, which can trap a carrier whatever its α.", "Here k is in the reciprocal vectors of the cell that is given.", "The remaining notes are on the crystal's structure and ground state.", "The gap in r²SCAN is typically 20 to 30% too narrow, by our tests."], "values": {"electron_frohlich_coupling": 2.71, "electron_polaron_binding_meV": 195, "electron_polaron_mass_m_e": 2.0, "hole_frohlich_coupling": 5.19, "hole_polaron_binding_meV": 390, "hole_polaron_mass_m_e": null, "mean_longitudinal_polar_phonon_meV": 69}, "structure": {"cell": {"a": 9.664, "c": 9.29}, "sites": [["Y", "18f", 0.045, 0.2554, 0.6456], ["Se", "3a", 0, 0, 0], ["O", "18f", 0.0337, 0.2266, 0.4033], ["O", "18f", 0.0436, 0.1772, 0.8925]], "relaxed_in": "r²SCAN", "starting_structure": "a guess, made by putting other elements into another crystal's structure, and relaxing or resizing it with learned potentials"}, "ground_state": {"method": "r²SCAN", "program": "dft", "energy_above_hull_meV_per_atom": 8, "magnetic_order": "none"}, "notes_on_the_results": {"notes": ["ε∞ is 3.99 and ε₀ is 15.2, and 1/ε∞ − 1/ε₀, as a mean over directions, is 0.185. The longitudinal polar modes that screen most lie between 30 and 82 meV.", "Electrons, at Γ: the conductivity mass is 1.1, and α uses ⟨√m⟩² = 1.1. Summed over the polar modes, α is 2.71, and with a mean phonon of 70 meV the length √(ħ/2mω) is 7.2 Å. The polaron is bound by 195 meV, and its mass is 2.0.", "Holes, at a point near k = (0.43, −0.41, 0.25): the conductivity mass is 4.9, and α uses ⟨√m⟩² = 3.9. Summed over the polar modes, α is 5.19, and with a mean phonon of 70 meV the length √(ħ/2mω) is 3.7 Å. The polaron is bound by 390 meV, and its mass is 26. With the band's anisotropy, the coupling adds to the polaron's mass, to first order, as α = 6.18 would in a round band. By direction and band, the masses run from about 1.7 to 10 or more, so one mass stands for them only roughly. The polaron's mass counts as no value, since at so strong a coupling it rises steeply with any error in α, and the carrier may trap itself.", "Each band within 0.12 eV of an edge is calculated out to 0.4 Å⁻¹ from it, and interpolated smoothly between the calculated directions. The conductivity mass is from the carriers' mean squared speed in those bands, by Boltzmann's weights. Their kT is set to two fifths of the phonons' energy, so that a parabolic band's current would be carried at that energy.", "For the coupling and the range of masses, a band is taken as a parabola in each direction, which understates α and the polaron's mass where it flattens further out. Where it doesn't reach the phonons' energy, the parabola is fitted where it comes nearest to that, and is rough. In the coupling, a split-off band counts by its Boltzmann factor at 300 K, or is left out if it's over 0.04 eV away and flat in some direction. A polaron's mass is the conductivity mass times the factor that Feynman's whole solution gives for the ellipsoid that best fits its band."]}, "run_times": {"this_property": ["r²SCAN DFPT Γ-point phonons, permittivity and Born charges with their ground state (19 atoms, 81 k-points, further k-points of its own for the field's response): 54 s on 16 vCPUs (AMD EPYC).", "r²SCAN single point with band energies, 2 runs (19 atoms, 54 k-points): 8 s (bands at 77 k-points) and 20 s (bands at 392 k-points) on 16 vCPUs (AMD EPYC).", "r²SCAN single point with band energies (19 atoms, 54 k-points, bands at 1 k-point): 9 s on 4 vCPUs (AMD EPYC).", "Together these used 22 vCPU-minutes."]}}